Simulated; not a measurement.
{"formula": "CrSBr", "space_group": "Pmmn", "property": "band gap and magnetic moments under pressure", "method": {"name": "r²SCAN+rVV10, from cells of slightly less and more volume with the shape and atoms relaxed, at 0 K", "program": "dft", "known_error": "In our tests of r²SCAN on nine mostly stiff crystals without moments, the gap's dE/d ln V was on average 1.0 eV from the measured one and its dE/dP 7 meV per GPa, though a soft crystal's error per GPa can be many times that, and those tests say nothing of a magnet's slopes."}, "notes": ["Its molecules, chains or layers are only weakly bound to one another, so the modulus, and any slope per GPa, is rough.", "The remaining notes are on the crystal's structure and ground state.", "Without a U, the gap in r²SCAN+rVV10 of a compound with moments on an open d shell can be several times too narrow.", "r²SCAN+rVV10 can choose the wrong magnetic order, or give one to a crystal that really has none."], "caution": "The crystal's structure or ground state is in some doubt; see the notes after the results.", "structure": {"origin_choice": 2, "cell": {"a": 3.527, "b": 4.744, "c": 7.961}, "sites": [["Cr", "2a", 0.25, 0.25, 0.1268], ["S", "2b", 0.25, 0.75, 0.0757], ["Br", "2b", 0.25, 0.75, 0.6498]], "relaxed_in": "r²SCAN+rVV10", "starting_structure": "a calculated one from the Materials Project"}, "values": {"gap_slope_with_pressure_meV_per_GPa": -66.8, "gap_slope_with_log_volume_eV": 1.52, "least_direct_gap_slope_with_log_volume_eV": 1.3, "log_moment_slope_with_log_volume": 0.11, "hydrostatic_bulk_modulus_GPa": 22.8}, "measured": ["Measured: bulk modulus 17.1 GPa (with a fitted pressure derivative of 12.6, at room temperature, by x-ray diffraction under pressure, on a powder).", "Measured: bulk modulus 17.15 GPa (powder)."], "ground_state": {"method": "r²SCAN+rVV10", "program": "dft", "energy_above_hull_meV_per_atom": 0, "band_gap_eV": 0.9, "magnetic_order": "ferromagnetic", "kind_of_order_is_decided_in_this_method": false}, "notes_on_the_results": {"notes": ["With 2% less and more volume (steps of 0.02 in ln V), and the shape and atoms relaxed, in the same magnetic order, the pressure changes by +0.50 and −0.41 GPa, which is a bulk modulus of 22.8 GPa. Each 1% of volume changes a by 0.07%, b by 0.06% and c by 0.87%.", "The r²SCAN+rVV10 gap changes by −32 meV when squeezed and by +28 meV when stretched, so dE/d ln V is 1.52 eV and dE/dP is −66.8 meV per GPa.", "The least direct gap changes by −27 meV when squeezed and by +25 meV when stretched, so its dE/d ln V is 1.30 eV and its dE/dP is −57.2 meV per GPa.", "The integral of the spin density's size, which is 1.13 μB per atom, changes by −0.23% when squeezed and by +0.20% when stretched, so d ln m/d ln V is 0.11. The net moment doesn't change.", "The remaining notes are on the crystal's structure and ground state.", "The magnetic order is undecided, since the lowest states are too close to rank with confidence.", "The gap depends on the order: in r²SCAN+rVV10 and on the same k-points, another state, with opposed spins and no net moment, has a gap that is 0.17 eV wider."]}, "run_times": {"this_property": ["r²SCAN+rVV10 relaxation in a fixed cell, 6 runs (6 atoms, 288 k-points, spin-polarised): from 6 s (1 step) to 15 s (4 steps) on 16 vCPUs (AMD EPYC), summing to 65 s.", "r²SCAN+rVV10 single point with band energies, 3 runs (6 atoms, 288 k-points, spin-polarised): from 8 s (bands at 65 k-points) to 10 s (bands at 64 k-points) on 16 vCPUs (AMD EPYC), summing to 27 s.", "Together these used 25 vCPU-minutes."]}}